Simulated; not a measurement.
{"step": "Si3H8* + F* → SiH3SiH2SiH2* + HF*", "face": "NbSi₂(10-12)", "about": "Part of a network of reactions for the thermal atomic layer deposition of NbSi2 on itself. The slab was cut from the crystal at rev-vdW-DF2's lattice (a = 4.810, c = 6.607 Å), and is 7.6 Å thick, with its lowest 52% of atoms held and Si outermost. In rev-vdW-DF2 it had the lowest surface energy, by only 1 to 3%, of 24 endings of 6 low-index faces that aren't polar, each in its smallest cell, at chemical potentials midway between those of the film's equilibria with its two neighbouring solids. In rev-vdW-DF2's tests of this slab with Cl, CO and an adatom, a finer k-mesh than the energies' moved an energy of adsorption by up to 0.006 eV (0.5%), a wider cell (where the site was the same) by 0.01 eV (1.0%), and more held layers by 0.03 eV (2.5%), where the percentages are of those energies' mean size.", "method": "Plane-wave PAW DFT in our DFT code. rev-vdW-DF2 made the structures and vibrations, from starts that learned potentials proposed, and r²SCAN+rVV10, optB88-vdW and RPBE are single points on those structures. optB88-vdW is close kin to rev-vdW-DF2, so their agreement shows little, and RPBE has no dispersion, so it binds large fragments too weakly. A star marks what is adsorbed. Each fragment is alone in its cell on a clean face, where a film that grows is crowded and rough. Energies are electronic, with no zero-point energy unless they say so. The slab is Nb27Si60, with its lowest 45 atoms held, in a cell of 1.53 nm² by 25 Å, with a dipole correction. Its k-mesh is 2×2 shifted for structures and 3×3 shifted for energies, which are extrapolated from a Gaussian smearing of 0.2 eV. Each energy had a search for lower electronic states. rev-vdW-DF2's also tested for a magnet, and the other methods have spin only where it found one. Wavenumbers are with the slab held still, so by the reduced mass the stretch of a bond to one of its atoms is too low, by up to about half where that atom is much the lighter. Reactants and products are each at their lowest found, and apart, from runs that aren't among those timed here. For a metal complex that any cycle doses, a whole silane, H2, O2, O3 and N2O, that is only among the forms in which it lands from the gas. Atoms count as bonded within 1.22 times the sum of their covalent radii plus 0.1 Å, and hollows of different stacking aren't told apart.", "search": "The learned potential PET-MAD began 18 scans and 40 guesses with the bonds half made, and refined the lowest, which it also tried at 24 other places. Another learned potential climbed from 32 copies of the lowest tops. DFT tried 2 of the lowest paths, and a lower one may exist. Moves between sites and conformers are taken to be faster than the step. One calculator jumped between all these structures, which is the likely cause of any warning on its trajectory's energy.", "known_errors": ["Against 15 barriers of small molecules on Ru, Rh, Ir and NiAl, derived from measurements (three are those of functionals that match molecular beams, one of them RPBE), the mean absolute error was 0.41 eV (46% of the mean size) in rev-vdW-DF2, 0.50 (55%) in r²SCAN+rVV10, 0.35 (39%) in optB88-vdW and 0.16 (18%) in RPBE. On average rev-vdW-DF2 put the 7 from the gas 0.56 eV (77%) too low, the 5 splittings on the surface 0.29 eV (31%) too low and the 3 recombinations 0.28 eV (22%) too high. In rev-vdW-DF2, 29 differences between them of over 0.2 eV (0.87 on average) were 58% off, and 86% had the right sign. So rev-vdW-DF2 missed our pass mark (0.2 eV and 25%, with differences under 50% off and 85% right in sign). RPBE met it. Trends between faces are barely tested. No measured case had a halogen, a precursor or a large ligand, or was on Mo or a silicide.", "A random 162 steps were searched again on PET-MAD alone, about three times as hard and from another seed. In rev-vdW-DF2 its top was over 0.1 eV lower (about 14% of a typical barrier) in 24, and that much higher in 11. Only 10 of the lower ones were converged saddles that lead to the products, and those were at most 0.5 eV lower.", "As a test of the program alone, VASP made r²SCAN+rVV10 single points on the same structures for 1099 steps of smaller fragments without spin. Its barriers differed from our DFT code's by a mean 0.004 eV (0.6% of their mean size), and by at most 0.03."], "outcome": "On the lowest proposed path DFT couldn't converge this step's saddle, so the barrier is only an estimate, which may be too high or too low. The top is no stationary point: DFT relaxed it with its reacting coordinates held where PET-MAD's path was highest, and with springs on any other bond within the adsorbate that was about to part. ", "reaction_energy_eV": {"rev-vdW-DF2": 0.72, "r²SCAN+rVV10": 0.82, "optB88-vdW": 0.62, "RPBE": 0.42, "range": "0.40 eV, 62% of their mean size (0.20 eV without RPBE)", "signs": "agree"}, "in_rev-vdW-DF2": {"apart": {"Si3H8*": "Si to 2 Nb and 1 Si (×2); H to 1 Nb (×4); Si to 1 Si", "F*": "F to 1 Nb and 1 Si", "HF*": "no bond to the slab", "SiH3SiH2SiH2*": "Si to 1 Nb and 1 Si; H to 1 Nb (×3); Si to 2 Nb and 1 Si"}, "at_the_top": {"bonds_to_the_slab_Å": {"Si1–Si(s)": [2.53], "Si1–Nb(s)": [2.65, 2.83], "H2–Nb(s)": [1.88], "H3–Nb(s)": [1.97], "Si5–Si(s)": [2.88], "Si8–Nb(s)": [2.72, 2.86], "Si8–Si(s)": [2.83], "H9–Nb(s)": [1.92], "F12–Si(s)": [2.01]}, "own_bonds_Å": {"Si1–H2": 1.77, "Si1–H3": 1.65, "Si1–H4": 1.51, "Si1–Si5": 2.44, "Si5–H6": 1.5, "Si5–H7": 1.5, "Si5–Si8": 2.42, "Si8–H9": 1.65, "Si8–H10": 1.51}, "bader_charge_e": -1.2, "bader_charges_e": {"Si1": 1.23, "Si5": 1.2, "Si8": 0.89, "F12": -0.76}, "work_function_eV": {"clean": 4.98, "with_it": 4.84}, "d_band_centre_of_the_bonded_atoms_when_clean_eV": 0.62, "largest_move_of_a_slab_atom_Å": 0.25, "wavenumbers_cm-1": "741i 75 99 121 133 157 164 205 242 256 331 374 375 447 454 491 516 540 575 599 612 628 644 693 836 869 1179 1235 1280 1342 1397 1470 2035 2043 2079 2111"}}, "run_times": ["a search for a fragment's poses with the learned potential PET-MAD (98 atoms): 1,390 s on 16 vCPUs (AMD EPYC).", "a search for a step's saddles with the learned potential PET-MAD (99 atoms): 2,526 s on 16 vCPUs (AMD EPYC).", "rev-vdW-DF2 search for a saddle and its ends in our DFT code, with the learned potential PET-MAD choosing the steps, 2 runs (99 atoms): 1,016 to 3,387 s each on 16 vCPUs (AMD EPYC).", "rev-vdW-DF2 relaxation of a slab in our DFT code (87 atoms): 33 s on 16 vCPUs (AMD EPYC).", "rev-vdW-DF2 single point on a slab in our DFT code, with a search for lower electronic states, 3 runs (87 to 99 atoms): 16 to 279 s each on 16 vCPUs (AMD EPYC).", "r²SCAN+rVV10 single point on a slab in our DFT code, with a search for lower electronic states, 2 runs (87 to 99 atoms): 89 to 124 s each on 16 vCPUs (AMD EPYC).", "optB88-vdW single point on a slab in our DFT code, with a search for lower electronic states, 2 runs (87 to 99 atoms): 48 to 70 s each on 16 vCPUs (AMD EPYC, Intel Xeon).", "RPBE single point on a slab in our DFT code, with a search for lower electronic states, 2 runs (87 to 99 atoms): 24 to 52 s each on 16 vCPUs (AMD EPYC).", "searches for saddles and their ends with a learned potential, and not DFT (99 atoms): 13 s on one shared H100.", "rev-vdW-DF2 force constants of an adsorbate by finite differences in our DFT code, 2 runs (99 atoms): 590 to 628 s each on 16 vCPUs (AMD EPYC)."]}